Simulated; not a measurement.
{"formula": "Cu3MnS4", "space_group": "Pmn2_1", "property": "band gap", "method": {"name": "HSE06, without phonons or spin–orbit coupling", "program": "dft", "known_error": "In our tests HSE06 and r²SCAN disagreed on which magnets are half-metals, as on Co₂MnSi and Co₂FeSi, and we have no test of one spin's gap against measurement."}, "notes": ["HSE06 exaggerates a metal's splitting of the spins, and can make a half-metal of one that really has no such gap, or no moments.", "The calculation keeps the crystal's symmetry, so it could miss a gap that needs orbitals or charges to order, or atoms to pair.", "The remaining notes are on the crystal's structure and ground state.", "Without a U, r²SCAN can turn an insulating sulfide or selenide with moments into a metal, as r²SCAN did GaV₄S₈ in our tests, though most such metals had no gap in HSE06 either.", "r²SCAN can give a metal moments that are too large, or that the real one lacks, and can choose the wrong order."], "caution": "The crystal's structure or ground state is in some doubt; see the notes after the results.", "values": {"band_gap_eV": 0.0, "gap_of_one_spin_eV": 2.78}, "structure": {"cell": {"a": 7.421, "b": 6.386, "c": 6.211}, "sites": [["Cu", "2a", 0, 0.1729, 0], ["Cu", "4b", 0.2426, 0.3354, 0.5001], ["Mn", "2a", 0, 0.8304, 0.7329], ["S", "2a", 0, 0.168, 0.635], ["S", "2a", 0, 0.8319, 0.0933], ["S", "4b", 0.2537, 0.664, 0.6358]], "relaxed_in": "r²SCAN", "starting_structure": "a calculated one from the Alexandria database"}, "ground_state": {"method": "r²SCAN", "program": "dft", "energy_above_hull_meV_per_atom": 41, "band_gap_eV": 0.0, "magnetic_order": "ferromagnetic"}, "notes_on_the_results": {"notes": ["It is a half-metal in HSE06: the minority spin has a gap of 2.78 eV, with the Fermi level about 0.1 eV above the gap's lower edge.", "In r²SCAN it isn't a half-metal.", "The remaining notes are on the crystal's structure and ground state.", "Another structure of this formula, one built by analogy in space group I-42m, lies 26 meV per atom below the crystal."]}, "run_times": {"this_property": ["HSE06 single point with band energies, 2 runs (16 atoms, 54 k-points, bands at 15 k-points, spin-polarised): 3.4 to 5.6 min each on 16 vCPUs (Intel Xeon).", "PBEsol+U single point, 2 runs (16 atoms, 8 k-points, spin-polarised): 10 to 12 s each on 4 vCPUs (Intel Xeon).", "PBEsol+U search for the lowest filling of the orbitals (16 atoms, 8 k-points, spin-polarised, light settings): 17 s on 4 vCPUs (Intel Xeon).", "Together these used 2.4 vCPU-hours."]}}